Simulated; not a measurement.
{"fragment": "CF2", "formula": "CF2", "face": "Ru(0001)", "about": "Part of a network of reactions for the thermal atomic layer deposition of Ru on itself. The slab was cut from the crystal at rev-vdW-DF2's lattice (a = 2.711, c = 4.276 Å), and is 6.4 Å thick, with its lowest 50% of atoms held. In rev-vdW-DF2's tests of this slab with Cl, CO and an adatom, a finer k-mesh than the energies' moved an energy of adsorption by up to 0.01 eV (0.5%), a wider cell (where the site was the same) by 0.01 eV (0.6%), and more held layers by 0.07 eV (3.3%), where the percentages are of those energies' mean size.", "method": "Plane-wave PAW DFT. rev-vdW-DF2 made the structures and vibrations, from starts that learned potentials proposed, and r²SCAN+rVV10, optB88-vdW and RPBE are single points on those structures. optB88-vdW is close kin to rev-vdW-DF2, so their agreement shows little, and RPBE has no dispersion, so it binds large fragments too weakly. A star marks what is adsorbed. Each fragment is alone in its cell on a clean face, where a film that grows is crowded and rough. Energies are electronic, with no zero-point energy unless they say so. The slab is Ru64, with its lowest 32 atoms held, in a cell of 1.02 nm² by 22.5 Å, with a dipole correction. Its k-mesh is 2×2 shifted for structures and 3×3 shifted for energies, which are extrapolated from a Gaussian smearing of 0.2 eV. Each energy had a search for lower electronic states. rev-vdW-DF2's also tested for a magnet, and the other methods have spin only where it found one. Free molecules and solids were relaxed in rev-vdW-DF2 too, in cells and meshes of their own, and each method has one cutoff for them and the slab. Atoms count as bonded within 1.22 times the sum of their covalent radii plus 0.1 Å, and hollows of different stacking aren't told apart. Wavenumbers are with the slab held still, so by the reduced mass the stretch of a bond to one of its atoms is too low, by up to about half where that atom is much the lighter.", "search": "The learned potential PET-MAD relaxed 112 starts, which were made by docking it at random sites. It then tried 64 changes to the lowest. Another learned potential relaxed 144 more starts. DFT relaxed 4 of the proposed structures.", "known_errors": ["Against 9 binding energies of H, O and small molecules on Ru, Rh and Ir, derived from measurements, the mean absolute error was 0.33 eV (29% of the mean size) in rev-vdW-DF2, 0.49 (43%) in r²SCAN+rVV10, 0.33 (29%) in optB88-vdW and 0.29 (25%) in RPBE. In rev-vdW-DF2, all of them were too strong. RPBE's error is mostly that of NH₃ and two alkanes, which it binds too weakly or not at all. In rev-vdW-DF2, 7 differences between them of over 0.2 eV (0.61 on average) were 25% off, and 100% had the right sign. So rev-vdW-DF2 missed our pass mark (0.2 eV and 25%, with differences under 50% off and 85% right in sign). Trends between faces are barely tested. No measured case had a halogen, a precursor or a large ligand, or was on Mo or a compound.", "A random 75 early fragments were searched again, about three times as hard and from another seed. In rev-vdW-DF2 that found a state over 0.1 eV lower (3% of a mean formation energy) in 6 of them, by at most 0.8 eV. The larger ones among them had had about 50 to 65 starts on PET-MAD, where later ones have 112."], "formation_energy_eV": {"reaction": "2 HF(g) + CH4(g) → CF2* + 3 H2(g)", "rev-vdW-DF2": 1.95, "r²SCAN+rVV10": 1.98, "optB88-vdW": 1.91, "RPBE": 2.74, "range": "0.83 eV, 39% of their mean size (0.07 eV without RPBE)", "signs": "agree"}, "in_rev-vdW-DF2": {"bonded": "C to 2 Ru", "bonds_to_the_slab_Å": {"C2–Ru(s)": [2.07, 2.07]}, "own_bonds_Å": {"F1–C2": 1.36, "C2–F3": 1.44}, "bader_charge_e": -0.53, "bader_charges_e": {"F1": -0.63, "C2": 0.71, "F3": -0.6}, "work_function_eV": {"clean": 5.3, "with_it": 5.52}, "d_band_centre_of_the_bonded_atoms_when_clean_eV": -1.46, "largest_move_of_a_slab_atom_Å": 0.08, "wavenumbers_cm-1": "66 141 153 242 266 433 535 744 1012", "poses_and_their_eV_above_it_on_the_structures_mesh": [["C to 2 Ru", 0.0], ["C to 1 Ru", 0.16]], "structure_Å": "F1 0.00 0.00 2.69; C2 0.00 0.84 1.63; F3 0.00 2.14 2.26; Ru(s) 1.36 0.63 0.08; Ru(s) -1.36 0.63 0.08"}, "run_times": ["a search for a fragment's poses with the learned potential PET-MAD (67 atoms): 329 s on 16 vCPUs (AMD EPYC).", "relaxations with a learned potential, and not DFT (67 atoms): 11 s on one shared H100.", "rev-vdW-DF2 relaxation of a slab, 5 runs (64 to 67 atoms): 29 to 116 s each on 16 vCPUs (AMD EPYC).", "rev-vdW-DF2 single point on a slab, with a search for lower electronic states, 3 runs (64 to 67 atoms): 16 to 332 s each on 16 vCPUs (AMD EPYC).", "r²SCAN+rVV10 single point on a slab, with a search for lower electronic states, 2 runs (64 to 67 atoms): 130 to 207 s each on 16 vCPUs (AMD EPYC).", "optB88-vdW single point on a slab, with a search for lower electronic states, 2 runs (64 to 67 atoms): 32 to 68 s each on 16 vCPUs (AMD EPYC).", "RPBE single point on a slab, with a search for lower electronic states, 2 runs (64 to 67 atoms): 24 to 38 s each on 16 vCPUs (AMD EPYC).", "rev-vdW-DF2 force constants of an adsorbate by finite differences in the DFT code (67 atoms): 283 s on 16 vCPUs (AMD EPYC)."]}